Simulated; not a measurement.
{"formula": "La2NbIr4Ge3", "space_group": "P-4m2", "property": "electric field gradients and quadrupole couplings", "method": {"name": "r²SCAN", "program": "dft", "known_error": "These runs use's own PAW data, which differ from the ground state's."}, "notes": ["The gradients are for atoms at rest. Vzz is the tensor's principal value of largest size. A coupling is the size of eQVzz/h, for the isotope's tabulated quadrupole moment Q (Stone, IAEA, INDC(NDS)-0833, 2021). A site's number counts its element's sites in the structure's order.", "Spin–orbit coupling is left out, which can move the gradients at and beside Ir. In our tests it moved some heavy elements' by next to nothing, and Bi's in Bi₂Se₃ by over half."], "caution": "Some of these results are doubtful; see the notes after them.", "structure": {"cell": {"a": 4.238, "c": 10.61}, "sites": [["La", "2g", 0, 0.5, 0.2566], ["Nb", "1a", 0, 0, 0], ["Ir", "1c", 0.5, 0.5, 0.5], ["Ir", "1d", 0, 0, 0.5], ["Ir", "2g", 0, 0.5, 0.8623], ["Ge", "1b", 0.5, 0.5, 0], ["Ge", "2g", 0, 0.5, 0.626]], "relaxed_in": "r²SCAN", "starting_structure": "a calculated one from the Alexandria database"}, "values": {"sites": {"La": {"Vzz_1e21_V_per_m2": 6.36, "asymmetry": 0.15, "isotope": "139La", "quadrupole_coupling_size_MHz": 31.7, "highest_NQR_line_MHz": 6.77}, "Nb": {"Vzz_1e21_V_per_m2": 3.24, "asymmetry": 0.0, "isotope": "93Nb", "quadrupole_coupling_size_MHz": 25.0, "highest_NQR_line_MHz": 4.17}, "Ir1": {"Vzz_1e21_V_per_m2": 10.8, "asymmetry": 0.0, "Vzz_axis": "along c", "isotope": "191Ir", "quadrupole_coupling_size_MHz": 214, "highest_NQR_line_MHz": 107}, "Ir2": {"Vzz_1e21_V_per_m2": 5.13, "asymmetry": 0.0, "Vzz_axis": "along c", "isotope": "191Ir", "quadrupole_coupling_size_MHz": 101, "highest_NQR_line_MHz": 50.6}, "Ir3": {"Vzz_1e21_V_per_m2": 33.2, "asymmetry": 0.39, "Vzz_axis": "at right angles to c", "isotope": "191Ir", "quadrupole_coupling_size_MHz": 655, "highest_NQR_line_MHz": 335}, "Ge1": {"Vzz_1e21_V_per_m2": -0.79, "asymmetry": 0.0, "isotope": "73Ge", "quadrupole_coupling_size_MHz": 3.74, "highest_NQR_line_MHz": 0.624}, "Ge2": {"Vzz_1e21_V_per_m2": -4.69, "asymmetry": 0.03, "isotope": "73Ge", "quadrupole_coupling_size_MHz": 22.2, "highest_NQR_line_MHz": 3.7}}}, "ground_state": {"method": "r²SCAN", "program": "dft", "energy_above_hull_meV_per_atom": 15, "magnetic_order": "none"}, "notes_on_the_results": {"notes": ["By Löwdin's projections in the DFT code, Ir1's d orbitals hold 8.08 electrons, and dxy + dx²−y² − (dxz + dyz)/2 − dz² is −0.20, with z along the axis of Vzz; Ir2's d orbitals hold 8.07 electrons, and dxy + dx²−y² − (dxz + dyz)/2 − dz² is −0.18, with z along the axis of Vzz; Ir3's d orbitals hold 8.02 electrons, and dxy + dx²−y² − (dxz + dyz)/2 − dz² is +0.05, with z along the axis of Vzz. These counts move charge from anions to cations, so they compare only between sites with like neighbours, and to about 0.03 electron. A positive imbalance makes Vzz more positive, but uneven p orbitals, which aren't counted, often outweigh it.", "The gradient at Ir1, Ir2 and Ir3 is less sure than the known error says.", "At La, Nb, Ge1 and Ge2, a coarser mesh of k-points may change the gradient by up to a quarter, or by 0.04 × 10²¹ V/m² where it is small."]}, "run_times": {"this_property": ["r²SCAN single point with electric field gradients (10 atoms, 2,000 k-points): 80 s on 4 vCPUs (Intel Xeon).", "r²SCAN single point with electric field gradients on a coarser k-mesh as a check (10 atoms, 968 k-points): 2.0 min on 4 vCPUs (Intel Xeon).", "r²SCAN single point (10 atoms, 432 k-points): 39 s on 4 vCPUs (AMD EPYC).", "Together these used 16 vCPU-minutes."]}}